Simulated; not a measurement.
{"formula": "LiCuPa2S5", "space_group": "Cmc2_1", "property": "relaxed structure and formation energy", "method": {"name": "r²SCAN", "program": "dft", "known_error": "On compounds of Pa to Cm in our tests, with or without rVV10, it missed over 50 measured formation enthalpies by 0.07 to 0.08 eV per atom and 147 volumes by 2.2% on average. Its competing phases and elements may have used any of our builds. Put on one zero, their energies agreed within 0.13 meV per atom in nine of ten, but about one magnetic run in fifty ended in another state."}, "notes": ["A learned potential took the relaxation's first steps, and DFT finished it. No distortion of lower symmetry was looked for, except any that an order of spins or orbitals brings, so the crystal may be unstable against one.", "The values with spin–orbit coupling rest on a further run, with no atom moved and the spins started along c. All the others leave it out. With Pa to Cm we haven't tested the coupling's effect on the formation energy against measurement, and it can differ much between functionals and between programs.", "The hull is built from a list of measured and predicted phases of these elements, in the same method. Most of those were relaxed by a learned potential and then loosely by DFT, which in a few left the potential's cell as it was.", "In our tests the cohesive energies of 22 transition metals missed by 0.4 eV per atom on average, and a compound carries its elements' errors in proportion.", "In our tests the cohesive energies of Th to Cm missed by up to 1 eV per atom.", "A label such as Pa1 counts that element's sites, in the structure's order.", "The formation energy is relative to bcc Li, fcc Cu, tetragonal Pa and orthorhombic S₈.", "Our list of phases has no other structure of this formula, so none was compared.", "Few compounds of Pa have been made, so a missing competing phase is likelier than usual.", "A partly filled 5f shell has several states in r²SCAN, and a calculation can end in one that is up to 0.1 eV per atom above the lowest, with another gap and another ranking of the magnetic orders.", "The moments on protactinium are the spins alone, without the orbital moment, which opposes the spin and is usually as large or larger. The real moments on protactinium, and their order, may be quite different, or they may vanish.", "Protactinium has no stable isotope, so this crystal is radioactive.", "Its gap is called direct or indirect in the zone of the magnetic cell, which is twice as large as the crystal's primitive cell and folds its bands. r²SCAN puts the filled 5f levels of protactinium too high and the empty ones too low, so the real gap may be much wider than r²SCAN's.", "Its band edges weren't searched for again with spin–orbit coupling, so its gap with that may be too wide. Its two gaps alone don't show whether spin–orbit coupling has inverted the bands.", "r²SCAN can choose the wrong magnetic order, or give one to a crystal that really has none."], "values": {"formation_energy_eV_per_atom": -1.585, "energy_above_hull_meV_per_atom": 31, "cohesive_energy_eV_per_atom": 5.25, "band_gap_eV": 0.26, "gap_is_direct": true, "least_direct_gap_eV": 0.26, "density_g_per_cm3": 6.81, "volume_Å3_per_atom": 18.78, "magnetic_order": "antiferromagnetic", "kind_of_order_is_decided_in_this_method": true, "net_moment_μB_per_formula_unit": 0.0, "formation_energy_with_spin_orbit_eV_per_atom": -1.588, "band_gap_with_spin_orbit_eV": 0.21, "dimensions_of_bonding": 3, "is_polar": true, "nearest_neighbours_Å": {"Cu–S": 2.24, "Li–S": 2.5, "Pa–S": 2.79}, "neighbours": {"Li": "6 S at 2.50 to 2.73 Å [LiS₆ octahedron, angles 83 to 100°]", "Cu": "4 S (3 at 2.24 and 1 at 2.29 Å) [CuS₄, with angles of 94, 106, 114 and 117°]", "Pa1 and Pa2": "8 S at 2.79 to 2.98 Å", "S1": "2 Cu at 2.24 Å (114° apart), 1 Li at 2.66 Å and 2 Pa at 2.79 and 2.93 Å", "S2": "2 Li at 2.62 Å and 3 Pa (1 at 2.83 and 2 at 2.84 Å)", "S3": "1 Cu at 2.29 Å, 2 Li at 2.73 Å and 3 Pa (2 at 2.83 and 1 at 2.98 Å)", "S4": "1 Li at 2.50 Å and 4 Pa at 2.83 Å", "S5": "1 Cu at 2.24 Å and 4 Pa (2 at 2.84 and 2 at 2.86 Å)"}, "shortest_distances_of_other_pairs_Å": {"Li–Cu": 2.95, "Cu–Pa": 3.44, "Li–Pa": 3.69, "Li–Li": 3.75, "Cu–Cu": 3.75, "Pa–Pa": 3.75}, "lowest_mixture_of_other_formulas": [{"formula": "Cu3Pa6S14", "space_group": "P3", "share_of_atoms": 0.383, "formation_energy_eV_per_atom": -1.607, "structure_is_from": "Alexandria"}, {"formula": "LiPa8S17", "space_group": "C2/m", "share_of_atoms": 0.289, "formation_energy_eV_per_atom": -1.899, "structure_is_by_analogy": true}, {"formula": "Li3PaS4", "space_group": "P2/c", "share_of_atoms": 0.267, "formation_energy_eV_per_atom": -1.694, "structure_is_from": "Alexandria"}, {"formula": "Cu", "share_of_atoms": 0.061}], "energy_above_that_mixture_meV_per_atom": 31}, "structure": {"cell": {"a": 3.749, "b": 15.732, "c": 11.461}, "sites": [["Li", "4a", 0, 0.1739, 0], ["Cu", "4a", 0, 0.4492, 0.3954], ["Pa", "4a", 0, 0.1227, 0.3141], ["Pa", "4a", 0, 0.1252, 0.6647], ["S", "4a", 0, 0.0056, 0.9823], ["S", "4a", 0, 0.3051, 0.6567], ["S", "4a", 0, 0.3118, 0.3279], ["S", "4a", 0, 0.3329, 0.9892], ["S", "4a", 0, 0.4946, 0.7157]], "relaxed_in": "r²SCAN", "before_relaxation": {"source": "a calculated one from the Alexandria database", "space_group": "Cmc2_1", "cell": {"a": 3.76, "b": 15.642, "c": 11.375}, "sites": [["Li", "4a", 0, 0.1756, 0], ["Cu", "4a", 0, 0.4473, 0.3959], ["Pa", "4a", 0, 0.1194, 0.314], ["Pa", "4a", 0, 0.125, 0.6634], ["S", "4a", 0, 0.0078, 0.9848], ["S", "4a", 0, 0.3059, 0.6565], ["S", "4a", 0, 0.3095, 0.3248], ["S", "4a", 0, 0.3358, 0.9878], ["S", "4a", 0, 0.4955, 0.7147]]}}, "notes_on_the_results": {"notes": ["Through its 6 S, Li shares edges with 2 Li, 2 Cu and 6 Pa, and corners with 6 Pa. Through its 4 S, Cu shares edges with 2 Li and 4 Pa, and corners with 2 Cu (Cu–S–Cu 114°) and 3 Pa. Through its 8 S, Pa1 shares faces with 3 Pa, edges with 3 Li, 2 Cu and 3 Pa, and corners with 3 Li, 1 Cu and 4 Pa. Through its 8 S, Pa2 shares faces with 3 Pa, edges with 3 Li, 2 Cu and 3 Pa, and corners with 3 Li, 2 Cu and 4 Pa."]}, "run_times": {"relaxation_and_ground_state": ["The learned potential PET-MAD, first guess at the structure, which DFT may not use (18 atoms): 17 s on 4 vCPUs (AMD EPYC).", "r²SCAN single point, 2 runs (18 atoms): 54 s (120 k-points, light settings) and 58 s (24 k-points, spin-polarised) on 4 vCPUs (Intel Xeon).", "r²SCAN single point, 18 runs (spin-polarised): from 17 s (18 atoms, 120 k-points, light settings) to 4.0 min (36 atoms, 72 k-points, light settings) on 16 vCPUs (Intel Xeon), summing to 22 min.", "r²SCAN relaxation, 3 runs (spin-polarised, 6 steps): from 53 s (18 atoms, 81 k-points) to 1.9 min (18 atoms, 120 k-points) on 16 vCPUs (Intel Xeon), summing to 4.2 min.", "r²SCAN single point with band energies, 3 runs (36 atoms, spin-polarised): from 47 s (20 k-points, bands at 12 k-points) to 4.0 min (162 k-points, bands at 64 k-points) on 16 vCPUs (Intel Xeon), summing to 7.6 min.", "r²SCAN+SOC single point with band energies (36 atoms, 20 k-points, bands at 12 k-points): 2.5 min on 16 vCPUs (Intel Xeon).", "Together these used 9.8 vCPU-hours."]}}